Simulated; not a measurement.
{"formula": "C2H4AgN5O5", "space_group": "Cc", "property": "refractive index and optical absorption", "method": {"name": "r²SCAN+rVV10 by independent particles, moved to HSE06's gap, without excitons, local fields, phonons or spin–orbit coupling", "program": "dft", "known_error": "In our tests on 54 crystals with direct gaps over 1.2 eV, it missed the refractive index measured below the gap by 3% on average, while Abbe numbers were about a quarter too high, and absorption near the edge was often only half the measured."}, "notes": ["Local fields would lower the index and the absorption most for light polarised perpendicular to its chains.", "The nitrate ion also absorbs light near 4.1 eV, by an excitation within the ion, which a band gap leaves out (in water at 303 nm: Holliman et al., 2017, Sci. Rep. 7, 11105).", "Coordinates of k are in the reciprocal axes of the conventional cell.", "The remaining notes are on the crystal's structure and ground state.", "r²SCAN+rVV10 puts Cu's and Ag's filled d levels too high, so such a compound's gap is typically 0.6 to 1.1 eV too narrow, and can close."], "caution": "Some of these results are doubtful; see the notes after them.", "structure": {"cell": {"a": 9.92, "b": 12.401, "c": 5.358, "beta": 91.79}, "sites": [["Ag", "4a", -0.0053, 0.0867, -0.0057], ["C", "4a", 0.0799, 0.3245, 0.7015], ["C", "4a", 0.187, 0.3999, 0.3729], ["O", "4a", 0.0647, 0.2827, 0.9048], ["O", "4a", 0.101, 0.106, 0.506], ["O", "4a", 0.2229, 0.0389, 0.0064], ["O", "4a", 0.2763, 0.425, 0.2306], ["O", "4a", 0.3197, 0.1181, 0.5049], ["N", "4a", 0.051, 0.4166, 0.3408], ["N", "4a", 0.203, 0.3495, 0.6004], ["N", "4a", 0.215, 0.0631, 0.5066], ["N", "4a", 0.3277, 0.3315, 0.7167], ["N", "4a", 0.4849, 0.1423, 0.0272], ["H", "4a", 0.0094, 0.4049, 0.1661], ["H", "4a", 0.3234, 0.3582, 0.8969], ["H", "4a", 0.3456, 0.2505, 0.7129], ["H", "4a", 0.3961, 0.1085, 0.0815]], "relaxed_in": "r²SCAN+rVV10", "starting_structure": "a measured one from the Crystallography Open Database"}, "values": {"refractive_index_at_long_wavelengths": 1.73, "electronic_permittivity": 2.99, "refractive_index_at_589_nm": 1.76, "refractive_index_at_589_nm_by_polarisation": {"along b": 1.7, "nearly perpendicular to the ab plane": 1.71, "at 8° from a": 1.85}, "birefringence_at_long_wavelengths": 0.14, "birefringence_at_589_nm": 0.148, "abbe_number": 39, "onset_of_direct_absorption_at_1_per_μm_eV": 4.68, "onset_above_band_gap_eV": 0.09, "onset_of_direct_absorption_at_10_per_μm_eV": 5.07, "direct_absorption_at_589_nm_per_μm": 0, "efficiency_of_an_ideal_solar_cell_0.5_μm_thick_by_direct_absorption_percent": 0.0}, "ground_state": {"method": "r²SCAN+rVV10", "program": "dft", "energy_above_hull_meV_per_atom": 408, "magnetic_order": "none"}, "notes_on_the_results": {"notes": ["Every transition is moved up by 1.44 eV, which makes the least direct gap 4.67 eV, as in HSE06. The band gap in HSE06 is 4.59 eV, and without phonons nothing is absorbed between the two.", "The transition across r²SCAN+rVV10's least direct gap, at a point near k = (0.1, 0, −0.27), is weak: its Kane energy 2|p|²/m is 0.02 eV, as a mean over polarisations. The first transition at that point whose mean Kane energy is 1 eV or more lies 2.41 eV higher.", "Some polarisation reaches 1 per μm at 4.67 eV, and at 4.94 eV all of them do, a spread of 0.27 eV. The first polarisation lies along b and the last at 34° from c, 90° apart.", "Up to 12 eV, the mean ε₂, smoothed, has 5 peaks, of which the lowest in energy and the most prominent are 0.81 at 5.6 eV, 4.1 at 7.1 eV, 2.9 at 8.2 eV and 2.1 at 11.0 eV.", "Spin–orbit coupling, which is left out, narrows the band gap by 0.06 eV, and may move the onsets by as much.", "The onsets share the error of HSE06's gap. In our tests on crystals other than halides to which it gave 4 to 6 eV, HSE06 missed 14 measured band gaps by 0.4 eV on average, nearly always too narrow, and 28 edges of absorption by as much, either way.", "The remaining notes are on the crystal's structure and ground state.", "Its volume ends 6% smaller than in the measured structure from which it began. The calculation leaves out thermal and zero-point expansion."]}, "run_times": {"this_property": ["HSE06 single point with band energies (34 atoms, 16 k-points, bands at 4 k-points): 47 s on 16 vCPUs (AMD EPYC).", "r²SCAN+rVV10 single point with independent-particle optics, 2 runs (34 atoms, 54 k-points): 32 s (1 k-point for the optics, 48 empty bands) and 3.1 min (81 empty bands) on 16 vCPUs (AMD EPYC).", "Together these used 71 vCPU-minutes."]}}